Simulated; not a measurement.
{"formula": "Sb", "space_group": "Im-3m", "property": "vacancy", "of": {"defect": "Sb vacancy", "charge": 0}, "method": {"name": "r²SCAN+rVV10 supercell, relaxed in a fixed cell", "program": "dft", "known_error": "In 25 pure metals the vacancy's energy was 0.3 eV from the measured one on average and up to 1.1 eV off; no alloy or metallic compound was checked, and of magnetic compounds only two oxides, whose O vacancies were 0.3 and 0.9 eV too high."}, "notes": ["It is in a supercell of 54 atoms that repeats every 11.3 Å.", "Its cell was run without spin, so no moment was looked for.", "The values leave out spin–orbit coupling."], "caution": "The crystal's structure or ground state is in some doubt; see the notes after the results.", "structure": {"cell": {"a": 3.757}, "sites": [["Sb", "2a", 0, 0, 0]], "relaxed_in": "r²SCAN+rVV10", "starting_structure": "a calculated one from the Materials Project"}, "values": {"formation_energy_with_its_atom_put_in_its_element_eV": -0.73, "the_same_with_no_atom_moved_eV": -0.27, "formation_energy_with_its_atom_put_in_this_form_of_it_eV": -0.41, "element_as": "rhombohedral Sb (space group R-3m)", "change_of_net_moment_muB": null}, "measured": ["Measured on Sb (rhombohedral, R-3m): vacancy formation energy 1.4 eV."], "ground_state": {"method": "r²SCAN+rVV10", "program": "dft", "energy_above_hull_meV_per_atom": 319, "magnetic_order": "none"}, "notes_on_the_results": {"notes": ["Since its energy is below zero, the perfect crystal would give up some Sb to the element. The energy with no atom moved is rough, since it adds the gain by relaxing as found on the relaxation's coarser k-points.", "Relaxing moves the nearest atoms: 14 Sb by between 0.44 Å inwards and 0.04 Å outwards.", "The final run's finer k-points lowered the vacancy's energy by 0.53 eV, which is included. One Sb lies 9.8 Å away, about as far as the supercell reaches, yet its bond to one Sb, which is 8.2 Å from the defect, goes from 3.76 to 3.89 Å. So the distortion may be that of the defect and its copies together, and a lone one's may differ. A learned potential (PET-OMat) finds the crystal itself ready to distort, which may be its own error, so DFT started from the undistorted crystal. Other minima weren't looked for, and one may be lower.", "The remaining notes are on the crystal's structure and ground state.", "Another structure of this formula, a measured one (COD 9009655) in space group R-3m, whose strongest bonds, judged by their lengths, form layers, lies 319 meV per atom below the crystal."]}, "run_times": {"this_property": ["The learned potential PET-OMat, relaxations of a supercell with a vacancy (53 atoms, 1 defect position): 16 s on 16 vCPUs (AMD EPYC).", "r²SCAN+rVV10 relaxation in a fixed cell, 2 runs (3×3×3 k-mesh): 16 s (54 atoms, 5 steps) and 36 s (53 atoms, 7 steps) on 16 vCPUs.", "r²SCAN+rVV10 single point, 2 runs (1 atom): 6 s (1,458 k-points) and 8 s (6,750 k-points) on 4 vCPUs (Intel Xeon).", "r²SCAN+rVV10 single point, 2 runs (53 atoms): 19 s (3×3×3 k-mesh) and 68 s (5×5×5 k-mesh) on 16 vCPUs (Intel Xeon).", "Together these used 42 vCPU-minutes.", "Its runs, timed or not, include those on the perfect crystal, but not any shared ones behind its element's energy."]}}